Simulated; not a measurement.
{"formula": "Pu3F8", "space_group": "Pm-3m", "property": "electric field gradients and quadrupole couplings", "method": {"name": "r²SCAN+U (U = 1 eV on Pu)", "program": "dft", "known_error": "In our tests on 74 crystals, none a known magnet or with a U, 83 quadrupole couplings lay typically 10% from the measured ones, but small ones can be far off, and in four salts with nearly degenerate d orbitals Fe's Mössbauer splittings were mostly 1.6 to 3 times too large."}, "notes": ["The gradients are for atoms at rest. Vzz is the tensor's principal value of largest size.", "Spin–orbit coupling is left out, which can move the gradients at and beside Pu. In our tests it moved some heavy elements' by next to nothing, and Bi's in Bi₂Se₃ by over half.", "The remaining notes are on the crystal's structure and ground state.", "The ground state's moments on plutonium are the spins alone, without the orbital moments that spin–orbit coupling brings. The real moments on plutonium, and their order, may be quite different, and in many such metals they vanish.", "r²SCAN+U can choose the wrong magnetic order, or give one to a crystal that really has none."], "caution": "The crystal's structure or ground state is in some doubt; see the notes after the results.", "values": {"sites": {"Pu": {"Vzz_1e21_V_per_m2": null}, "F": {"Vzz_1e21_V_per_m2": -3.3, "asymmetry": 0.11, "Vzz_axis": "along ⟨111⟩"}}}, "structure": {"cell": {"a": 5.739}, "sites": [["Pu", "3c", 0, 0.5, 0.5], ["F", "8g", 0.2638, 0.2638, 0.2638]], "relaxed_in": "r²SCAN+U (U = 1 eV on Pu)", "starting_structure": "a calculated one from the Alexandria database"}, "ground_state": {"method": "r²SCAN+U", "program": "dft", "energy_above_hull_meV_per_atom": 89, "magnetic_order": "ferromagnetic"}, "notes_on_the_results": {"notes": ["In 10²¹ V/m², Vzz comes out as −20.9 (asymmetry 0.51) at Pu. That isn't given as a value, since the f shell may be partly filled, and this calculation can't be relied on for which of its orbitals are filled.", "Among the atoms of F, Vzz lies along 4 different directions.", "By Löwdin's projections, F's p orbital along the axis of Vzz holds 1.89 electrons, and the two across it 1.84 each on average. These counts move charge from anions to cations, so they compare only between sites with like neighbours, and to about 0.03 electron. In our tests an imbalance of under 0.2 electron followed the gradient poorly.", "The gradients are those of the magnetic state, whose order, uneven filling of the orbitals or slight distortion can give a site a gradient or an asymmetry that the structure's symmetry forbids. Where it makes a site's atoms differ, the largest is given. Vzz runs from −3.30 to −2.96 at F.", "The remaining notes are on the crystal's structure and ground state.", "The lowest calculated mixture of competing phases rests on the fitted energy of Pu, with which that metal's compounds can be off by 1 eV for each of its atoms. Alloys and other metal-rich compounds of Pu are left out in r²SCAN+U, and one of them might lower the mixture.", "An order of the f orbitals strains the crystal by up to 1.3% and shifts atoms by up to 0.05 Å, which is averaged out in the structure that is given.", "The electrons with a U may settle in several states, and this is the lowest that a search found in this cell. An order of f orbitals can distort a crystal far more here than it really does.", "The crystal comes out as a metal with its U, which suits insulators: a U favours moments, and an order of charges or orbitals that would open a gap can be missed."]}, "run_times": {"this_property": ["r²SCAN+U single point with electric field gradients, 2 runs (11 atoms, spin-polarised): 51 s (500 k-points) and 2.5 min (1,024 k-points) on 16 vCPUs (Intel Xeon).", "r²SCAN+U single point (11 atoms, 432 k-points, spin-polarised): 71 s on 16 vCPUs (Intel Xeon).", "Together these used 72 vCPU-minutes."]}}